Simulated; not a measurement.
{"formula": "BaZrF6", "space_group": "Cmme", "property": "lattice thermal conductivity", "of": {"temperature_K": 300}, "method": {"name": "the phonons' Boltzmann equation by relaxation times, with three-phonon and isotope scattering, and wave-like tunnelling between branches, on forces from r²SCAN", "program": "The DFT code and phono3py 4.13, with our own scripts for the force constants", "known_error": "In our tests near 300 K, some in PBEsol, crystals that were too anharmonic for this method or had imaginary modes came out at 0.3 to 4 times the measured value."}, "notes": ["An element's sites are numbered in the order in which the structure lists them.", "The remaining notes are on the crystal's structure and ground state.", "A real form can lie above another if it is made at high pressure or temperature. DFT can also misrank two forms, as r²SCAN puts rutile above anatase, and hcp Co above bcc.", "The gap of a halide in r²SCAN is typically 25 to 35% too narrow, by our tests."], "caution": "Some of these results are doubtful; see the notes after them.", "values": {"conductivity_W_per_m_K": null}, "structure": {"cell": {"a": 7.626, "b": 11.514, "c": 5.464}, "sites": [["Ba", "4g", 0, 0.25, 0.4377], ["Zr", "4a", 0.25, 0, 0], ["F", "8m", 0, 0.0658, 0.1586], ["F", "16o", 0.1924, 0.1265, 0.7518]], "relaxed_in": "r²SCAN", "starting_structure": "a measured one from the Crystallography Open Database"}, "ground_state": {"method": "r²SCAN", "program": "dft", "energy_above_hull_meV_per_atom": 9, "magnetic_order": "none"}, "notes_on_the_results": {"notes": ["The conductivity isn't settled, since the fitted force constants give imaginary phonons, among them one of 16i cm⁻¹ at Γ, with 96% of its kinetic energy on F (80% on F2 and 16% on F1), so the crystal may be unstable at 0 K in this method, though the error from the fit or the k-points can be as large in a soft mode.", "With the imaginary modes simply left out, phono3py gives 2.3 W/(m K) at 300 K, as a mean over directions, with principal values from 1.7 to 3.2. That is by relaxation times and tunnelling, and without four-phonon scattering. It may be far off, and counts as no value. In our test in DFT, five real crystals with modes of up to 110i cm⁻¹ came out at 0.3 to 1.9 times their measured conductivities.", "Its harmonic spectrum, by frozen waves, leaves it unsettled whether any mode is imaginary. The lowest came out at 10i cm⁻¹ at Γ.", "The remaining notes are on the crystal's structure and ground state.", "The crystal lies 9 meV per atom above another structure of this formula, a measured one (COD 2106543) in space group P2_1/c."]}, "run_times": {"this_property": ["Drawing of randomly displaced supercells: 2 s on 4 vCPUs (AMD EPYC).", "r²SCAN single point, 56 runs: from 5 s (48 atoms, 2×2×2 k-mesh) to 19 s (80 atoms, 4 k-points) on 16 vCPUs (AMD EPYC), summing to 11 min.", "r²SCAN single point, 34 runs: from 11 s (48 atoms, 4 k-points) to 25 s (64 atoms, 4 k-points) on 4 vCPUs (AMD EPYC), summing to 11 min.", "r²SCAN DFPT permittivity and Born charges with their ground state (16 atoms, 48 k-points, further k-points of its own for the field's response): 9 s on 16 vCPUs (AMD EPYC).", "phono3py, harmonic phonons, after a fit of force constants to given forces (16 atoms, 378 q-points): 49 s on 16 vCPUs (AMD EPYC).", "phono3py, phonon Boltzmann transport by relaxation times with three-phonon scattering, after a fit of force constants to given forces (16 atoms, 378 q-points): 2.0 min on 16 vCPUs (AMD EPYC).", "Together these used 4.6 vCPU-hours."]}}